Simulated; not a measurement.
{"formula": "Ta2VRu", "space_group": "Fm-3m", "property": "magnetic ground state among collinear orders", "method": {"name": "r²SCAN", "program": "dft", "known_error": "On metals of V to Ni other than oxides and halides in our tests, it told rightly whether a magnet has a net moment or is an antiferromagnet in 82 of 96, made strong magnets' net moments 14% too large on average, and gave moments to 13 of 22 that have no magnetic order. Its competing phases and elements may have used any of our builds. Put on one zero, their energies agreed within 0.13 meV per atom in nine of ten, but about one magnetic run in fifty ended in another state."}, "notes": ["The moments are spins alone, and a site's is that within a sphere whose radius is about 0.4 of its atom's shortest bond.", "The values with spin–orbit coupling rest on a further run, with no atom moved and the spins started along c. All the others leave it out.", "Moments that are too large can reverse the polarisation's sign, as they do in iron.", "In our tests r²SCAN made most magnetic metals' net moments too large, a few by over half. A weak moment can be several times too large, and even a large one may not be real."], "caution": "Some of these results are doubtful; see the notes after them.", "values": {"magnetic_order": "ferromagnetic", "kind_of_order_is_decided_in_this_method": true, "net_moment_μB_per_formula_unit": 0.83, "magnetisation_T": 0.15, "site_moments_μB": {"Ta": -0.1, "V": 0.91, "Ru": 0.09}, "spin_polarisation_at_fermi_level_percent": -78, "with_spin_orbit": {"sizes_of_spin_moments_μB": {"V": 0.9}, "net_spin_moment_μB_per_formula_unit": 0.83}, "without_it_on_the_same_k_points": {"sizes_of_spin_moments_μB": {"V": 0.89}, "net_spin_moment_μB_per_formula_unit": 0.8}, "list_of_orders": [{"order": "parallel spins", "energy_meV_per_magnetic_atom": 0}, {"order": "no moments", "energy_meV_per_magnetic_atom": 34}, {"order": "spins opposed in 1/4 of the V–V pairs at 4.45 Å (0.7 μB on V)", "energy_meV_per_magnetic_atom": 38}, {"order": "spins opposed in 2/3 of the V–V pairs at 4.45 Å (0.6 μB on V)", "energy_meV_per_magnetic_atom": 38}]}, "structure": {"cell": {"a": 6.297}, "sites": [["Ta", "8c", 0.25, 0.25, 0.25], ["V", "4a", 0, 0, 0], ["Ru", "4b", 0.5, 0.5, 0.5]], "relaxed_in": "r²SCAN", "starting_structure": "a calculated one from the Materials Project"}, "ground_state": {"method": "r²SCAN", "program": "dft", "energy_above_hull_meV_per_atom": 33}, "notes_on_the_results": {"notes": ["By their coarse meshes of k-points, the list's energies can be several meV off.", "The polarisation is averaged over about 0.1 eV, and is negative since it favours the minority spin.", "The crystal lies 33 meV per atom above another structure of this formula, one from OQMD in space group P4/mmm.", "This is the lowest state found from six collinear starts. The list's distances and energies, per V, are from rougher runs with fewer k-points, on the structure relaxed from parallel spins. With the two compared states relaxed and with the full k-points, the best other state lies 31 meV per V higher."]}}